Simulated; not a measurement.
{"title": "Dissociative adsorption, on bare α-quartz SiO₂(0001), closed by siloxane bridges: H₂ dissociates at a bond to H", "sort": "dissociative adsorption", "process": "Steps of this sort occur in chemical vapour and atomic layer deposition. These molecules and this surface are one of many combinations that were calculated for comparison, and need not be a working process.", "equation": "H₂ → H* + H*", "notation": "A star marks what is bound to the surface.", "surface": "bare α-quartz SiO₂(0001), closed by siloxane bridges", "molecules": ["H₂, hydrogen"], "series": [{"series": "on several surfaces: H₂ dissociates at a bond to H", "what_changes": "the surface", "here": "bare α-quartz SiO₂(0001), closed by siloxane bridges"}, {"series": "on bare α-quartz SiO₂(0001), closed by siloxane bridges: HY dissociates at a bond to H", "what_changes": "the molecule HY", "here": "H₂"}], "method": {"slab": "The slab was cut from the bulk crystal, with five planes of Si. Its lowest layers are held at the bulk's places, and their cut bonds are capped with OH. Its top was annealed with the learned potential PET-MAD-S 1.6, and r²SCAN+rVV10 then chose among several forms. The cell has r²SCAN+rVV10's own lattice constants. Its highest filled level lies at its back. For this record DFT relaxed all but the 56 held atoms of the slab's 126 (Si₃₅H₁₄O₇₇), in a periodic cell of 12.88 by 12.88 Å at 120° (1.44 nm²) that is 22.5 Å high. Any DFT that went into making the slab beforehand, as for its lattice constants, was done in our DFT code, another plane-wave PAW code.", "dft": "Plane-wave PAW DFT in VASP 6.6.1, with a cutoff of 500 eV, the Γ point alone, Gaussian smearing of 0.01 eV and a dipole correction. Each gas is one molecule in a box, at the same cutoff. The PAW datasets are VASP's H_GW, O_GW_new and Si, whose projectors are applied in real space on slabs. Structures were converged on r²SCAN+rVV10's own forces, to 0.03 eV/Å unless a doubt says otherwise, by our optimiser, in which a learned potential only chooses the next point. Each energy is then a single point from a fresh start, with its total moment held at a whole number. Where a closed shell on a slab had orbitals that polarise easily, or a narrow gap, a start with opposed moments was tried too, and a triplet if that won, if the gap was narrow or, in r²SCAN+rVV10, if one atom had filled and empty levels close together. A molecule with a small gap was tried at other total moments. Other methods began from r²SCAN+rVV10's moments, and on a slab kept an open shell's total. The lowest state is given, and that search can miss a lower one. The values in HSE06-D3(BJ), rev-vdW-DF2 and RPBE are such single points on r²SCAN+rVV10's structures, and not those methods' own minima or saddles. RPBE has no dispersion term, so can put a state that dispersion binds, as it does a large adsorbed molecule, far too high. Short launches in RPBE start each run, seed its spins, and print the charges of r²SCAN+rVV10's orbitals, which they then hold still. Their energies and forces, of which VASP can warn, aren't used.", "search": "Paths were searched with the potential PET-MAD (PET-MAD-S 1.6, learned from r²SCAN without spin), with D3(BJ) added. From 2 choices of reacting atoms it relaxed 190 poses with the bonds half made, tried to climb from 6 of them to saddles, and drove the bonds from 52 other starts, and found 54 paths, repeats included. A second learned potential made 66 further searches for saddles and relaxed 200 poses of the adsorbed gas. One of the lowest paths was then tried in DFT. Each saddle has a negative curvature in DFT, and was followed down on both sides. A lower path, or another reaction altogether, may exist. Any barrier between the gas and the path's start wasn't searched for in DFT.", "clusters": "A value “on a cluster” is the slab's in HSE06-D3(BJ), plus the named method's less HSE06-D3(BJ)'s on H8O4Si2, which is cut from each structure around the reacting atoms, with H on its 6 cut bonds. A gas is its own cluster. Those runs are PySCF's, all-electron and scalar-relativistic (X2C), with density fitting and no counterpoise correction. The functionals are in x2c-TZVPPall with added diffuse functions, and the VV10 and rVV10 terms are evaluated on densities that were converged without them. CCSD(T) is on restricted Hartree–Fock orbitals in x2c-TZVPPall, with a frozen core, and without the empty natural orbitals that MP2 and HSE06 hardly fill. MP2 adds those orbitals and the step to x2c-QZVPPall with diffuse functions, without extrapolating. Whatever the cluster leaves out, such as most of a molecule's binding by dispersion, stays the hybrid's. As a test of the cut, the change from r²SCAN+rVV10 to HSE06-D3(BJ) in the reaction energy differs by 0.00 eV between cluster and slab, or 0% of that value. In six other cases, ωB97M-V's values on a cluster lay a mean 0.07 eV (6%) from its values on the whole slab in our DFT code, mostly binding more, and 0.19 eV (25%) for one adsorption.", "zero_point_terms": "They are harmonic, from the vibrations of 8 atoms at and around the reacting bonds, with all the others held. Each is for r²SCAN+rVV10's own states, and needn't suit a method whose value is between others. DFT's are from central differences of 0.03 Å, which soften the turning of an X–H, so that a free H₂'s or HF's reads up to about 200i cm⁻¹. "}, "known_errors": ["This sort of step missed our check against measurements. Against 2 measured activation energies of water's and methanol's sticking on Si(001), with zero-point terms added, r²SCAN+rVV10 was off by 0.45 eV on average (123% of their mean size), and too low in each. On the same structures the error was 0.27 eV (74%) in HSE06-D3(BJ), 0.33 eV (92%) in rev-vdW-DF2, 0.15 eV (40%) in RPBE. An apparent activation energy of sticking is only a rough measure of the saddle's energy from the gas. No precursor was checked. These checks, and any counts of repeated searches, are from calculations in our DFT code, another code. On our DFT code's structures for 81 cases, VASP's barriers and energies differed from that code's by a mean 0.016 eV in r²SCAN+rVV10 (1.4% of their mean size), by 0.009 eV or less in HSE06-D3(BJ) and RPBE (under 1%), and by 0.031 eV in rev-vdW-DF2 (3%). In the 38 quickest of 64 cases that were repeated whole, r²SCAN+rVV10's values differed by a median 0.013 eV (1%). But three of those searches ended with another path or site, and had values up to fourfold, or 1.5 eV, apart.", "In 97 random steps of this kind, searched with one potential, a second search with twice the tries found a path more than 0.1 eV lower, or one with no barrier, in 16, where barriers averaged 0.9 eV. Three slower ones hadn't ended, and neither search can find a mechanism that wasn't among its routes.", "In our DFT code, a finer k-mesh moved barriers and reaction energies by under 0.01 eV on average (under 1%), and by 0.17 eV at most.", "Energies are electronic ones, extrapolated to no smearing, with no zero-point, thermal or entropy terms and no spin–orbit coupling. They hold for this slab and coverage, and the slab's size wasn't varied for this case."], "doubts": ["This face is a dense and perfect network, which holds both Si atoms of an opened bridge close together. So a high energy here is probably mostly strain, and says little about an amorphous film's siloxane bridges.", "Some of these results are doubtful; see the notes after them."], "reacting_bonds": {"site_and_mechanism": "with the molecule's H brought to an O atom bonded to two Si, and its H to a Si atom bonded to four O, across the bond between those", "bonds_to_form": ["H128–O81", "H127–Si69"], "bonds_to_break": ["H128–H127", "O81–Si69"]}, "outcome": "Two saddles were found on the path.", "values": [{"quantity": "barrier", "definition": "The energy of saddle 2 less that of the path's start. It's the path's largest rise from a minimum to a later saddle.", "eV": null}, {"quantity": "saddle's energy from the gas", "definition": "The energy of saddle 2 less that of the reactants apart. It's negative where the saddle lies below the gas's level.", "eV": null}, {"quantity": "reverse barrier", "definition": "The energy of saddle 2 less that of the path's end. It's the largest such rise on the way back from the path's end.", "eV": null}, {"quantity": "adsorption energy", "definition": "The energy of the path's start less that of the reactants apart. It's negative where the gas binds, before it reacts. Only places near the reacting sites were searched.", "eV": {"r²SCAN+rVV10": -0.04, "CCSD(T) on a cluster": -0.05, "HSE06-D3(BJ)": -0.06, "rev-vdW-DF2": -0.05, "RPBE": 0.01, "ωB97M-V on a cluster": -0.05}, "agreement": "The slab's 3 methods with dispersion agree on the sign, and span 0.02 eV.", "zero_point_term_to_add_eV": {"r²SCAN+rVV10": 0.02}}, {"quantity": "reaction energy", "definition": "The energy of the path's end less that of the reactants apart. It's negative where the step releases energy. The product is the minimum in which this path ends, and may not be the lowest.", "eV": {"r²SCAN+rVV10": 2.5, "CCSD(T) on a cluster": 2.54, "HSE06-D3(BJ)": 2.37, "rev-vdW-DF2": 2.39, "RPBE": 2.61, "ωB97M-V on a cluster": 2.44}, "agreement": "The slab's 3 methods with dispersion agree on the sign, and span 0.13 eV, or 5% of r²SCAN+rVV10's value. RPBE, without dispersion, has the same sign as r²SCAN+rVV10.", "zero_point_term_to_add_eV": {"r²SCAN+rVV10": 0.25}}, {"quantity": "reaction energy to the lowest product found", "definition": "The same equation's energy, to the lowest product of a separate search over sites and conformers, which was built by rule and relaxed by DFT. No path to that product was calculated. This case's series take this value. Its route or site, before it relaxed: with the molecule's H on a top Si that has turned outwards, and its H on the O that lay beneath that Si. In it O56 is bonded to H128 and Si49; Si91 is bonded to H127, O126, O84 and O76; H127 is bonded to Si91; H128 is bonded to O56.", "eV": {"r²SCAN+rVV10": 0.05, "HSE06-D3(BJ)": 0.01, "rev-vdW-DF2": -0.04, "RPBE": -0.01}, "agreement": "The slab's 3 methods with dispersion disagree on the sign, and span 0.09 eV."}], "notes": ["No rate is given, since the barrier or the vibrations that were calculated don't support one.", "HSE06-D3(BJ)'s exact exchange is on VASP's coarser grid (PRECFOCK = Fast). "], "states": {"about": "All of these are r²SCAN+rVV10's, unless a key names another method. An atom's number is its place in the cell, and a bonded neighbour is any atom within about 1.3 times the sum of the covalent radii, which at a saddle can be a mere contact. Energies count from the surface before the step, with any arriving gas far away. An imaginary wavenumber is from DFT's curvature along a direction that the optimiser's model gave, so its size is roughly a lower limit. Stiff vibrations are the harmonic ones above 1300 cm⁻¹, of the atoms around the reacting bonds alone. A slab's gap and edges are those of the whole thin slab at its k-points, surface states and underside included, so they aren't the material's own. Where a molecule has no bound empty level, its LUMO is a state of its box. The dipole is the whole cell's, and is positive where its positive end is on top. Bader's charges are from VASP's smooth valence density, in basins that critic2 found, and in tests lay up to 0.23 e from those of our DFT code (about 6% of Si's, and 10% of H's). ", "in_order": [{"state": "the surface before the step", "is": "a minimum", "lengths_Å": {"O81–Si69": 1.61}, "bonded_neighbours_Å": {"Si69": "O76 1.60, O125 1.61, O81 1.61, O60 1.62", "O81": "Si69 1.61, Si88 1.61"}, "bader_charges_e": {"Si69": 3.24, "O81": -1.62}, "gap_eV": {"r²SCAN+rVV10": 6.52, "HSE06-D3(BJ)": 7.71}, "band_edges_from_the_vacuum_eV": {"r²SCAN+rVV10": {"highest_filled": -8.78, "lowest_empty": -2.26}, "HSE06-D3(BJ)": {"highest_filled": -9.71, "lowest_empty": -2.0}}, "dipole_e_Å": -0.36}, {"state": "the arriving gas", "is": "a molecule of H₂", "stiff_vibrations_per_cm": [4388], "bonded_neighbours_Å": {"H127": "H128 0.74", "H128": "H127 0.74"}, "bader_charges_e": {"H127": 0.0, "H128": 0.0}, "homo_lumo_gap_eV": {"r²SCAN+rVV10": 10.86, "HSE06-D3(BJ)": 11.46}}, {"state": "the path's start", "is": "a minimum", "energy_eV": -0.04, "lengths_Å": {"H128–O81": 3.04, "H127–Si69": 3.6, "O81–Si69": 1.61}, "stiff_vibrations_per_cm": [4362], "bonded_neighbours_Å": {"Si69": "O76 1.60, O125 1.61, O81 1.61, O60 1.62", "O81": "Si69 1.61, Si88 1.61", "H127": "H128 0.74", "H128": "H127 0.74"}, "bader_charges_e": {"Si69": 3.24, "O81": -1.62, "H127": 0.01, "H128": -0.01, "sum over the atoms from the gas": 0.0}, "gap_eV": {"r²SCAN+rVV10": 6.52, "HSE06-D3(BJ)": 7.72}, "dipole_e_Å": -0.35}, {"state": "saddle 1", "is": "a saddle", "energy_eV": 2.78, "lengths_Å": {"H128–O81": 1.08, "H127–Si69": 1.64, "H128–H127": 1.26, "O81–Si69": 1.78}, "angles_deg": {"H127–H128–O81": 126, "Si69–O81–H128": 79, "H128–H127–Si69": 80, "O81–Si69–H127": 75}, "imaginary_wavenumber_per_cm": 940, "stiff_vibrations_per_cm": [1681, 2379], "bonded_neighbours_Å": {"Si69": "O76 1.63, O125 1.63, O60 1.71, O81 1.78, H127 1.64, H128 1.89", "O81": "H128 1.08, Si88 1.66, Si69 1.78", "H127": "Si69 1.64", "H128": "O81 1.08, Si69 1.89"}, "bader_charges_e": {"Si69": 3.2, "O81": -1.56, "H127": -0.62, "H128": 0.61, "sum over the atoms from the gas": -0.01}, "gap_eV": {"r²SCAN+rVV10": 5.44, "HSE06-D3(BJ)": 6.38}, "dipole_e_Å": -0.24}, {"state": "intermediate 1", "is": "a minimum", "energy_eV": 2.51, "lengths_Å": {"H128–O81": 0.97, "H127–Si69": 1.5, "H128–H127": 2.06, "O81–Si69": 1.86}}, {"state": "saddle 2", "is": "a saddle", "lengths_Å": {"H128–O81": 0.96, "H127–Si69": 1.44, "H128–H127": 2.19, "O81–Si69": 2.57}, "angles_deg": {"H127–H128–O81": 68, "Si69–O81–H128": 85, "H128–H127–Si69": 92, "O81–Si69–H127": 52}, "stiff_vibrations_per_cm": [2431, 3808], "bonded_neighbours_Å": {"Si69": "H127 1.44, O60 1.63, O125 1.63, O76 1.63", "O81": "H128 0.96, Si88 1.61", "H127": "Si69 1.44", "H128": "O81 0.96"}, "bader_charges_e": {"Si69": 3.07, "O81": -1.45, "H127": -0.62, "H128": 0.67, "sum over the atoms from the gas": 0.05}, "gap_eV": {"r²SCAN+rVV10": 5.63, "HSE06-D3(BJ)": 6.67}, "dipole_e_Å": -0.18}, {"state": "the path's end", "is": "a minimum", "energy_eV": 2.5, "lengths_Å": {"H128–O81": 0.96, "H127–Si69": 1.45, "H128–H127": 2.78, "O81–Si69": 2.8}, "stiff_vibrations_per_cm": [2399, 3805], "bonded_neighbours_Å": {"Si69": "H127 1.45, O76 1.62, O60 1.62, O125 1.64", "O81": "H128 0.96, Si88 1.62", "H127": "Si69 1.45", "H128": "O81 0.96"}, "bader_charges_e": {"Si69": 3.09, "O81": -1.45, "H127": -0.65, "H128": 0.67, "sum over the atoms from the gas": 0.02}, "gap_eV": {"r²SCAN+rVV10": 5.99, "HSE06-D3(BJ)": 7.05}, "dipole_e_Å": -0.28}]}, "structures": {"about": "Positions in Å of the reacting groups and the atoms that hold them, with the vacuum along +z. The slab is periodic in its plane, so two bonded atoms may be printed a cell apart. The minima and saddles are r²SCAN+rVV10's.", "the path's start": "O60 6.78 5.02 11.69; Si69 6.91 5.10 13.30; O76 7.95 6.26 13.70; O81 5.46 5.38 13.93; Si88 4.19 4.62 13.29; O125 7.44 3.68 13.85; H127 7.31 5.92 16.79; H128 6.68 6.25 16.57", "saddle 1": "O60 6.63 5.02 11.90; Si69 6.90 5.11 13.59; O76 8.05 6.26 13.54; O81 5.19 5.53 13.85; Si88 3.99 4.61 13.15; O125 7.36 3.56 13.81; H127 6.75 5.30 15.21; H128 5.55 5.48 14.86", "saddle 2": "O60 6.65 5.19 11.87; Si69 7.22 5.37 13.38; O76 8.52 6.33 13.14; O81 4.90 5.11 14.47; Si88 3.98 4.42 13.34; O125 7.50 3.85 13.90; H127 6.65 6.14 14.45; H128 5.35 4.49 15.06", "the path's end": "O60 7.11 5.08 11.35; Si69 7.17 5.42 12.94; O76 8.40 6.37 13.41; O81 5.23 4.93 14.89; Si88 4.33 4.44 13.64; O125 7.40 3.97 13.69; H127 6.03 6.26 13.23; H128 5.89 4.30 15.20"}, "notes_on_the_results": {"doubts": ["The path cuts one of the face's top bridges. The Si–O bond beneath a top Si was only tried as a product, with no path to it."]}, "run_times": ["search for the step's paths with the learned potential PET-MAD and D3(BJ) (128 atoms): 6,907 s on 16 vCPUs (AMD EPYC).", "first guesses at the step's saddles with the learned potential PET-MAD and D3(BJ) (128 atoms): 438 s on 16 vCPUs (AMD EPYC).", "searches for saddles and their ends with a learned potential, and not DFT, 2 runs (128 atoms): 2 to 132 s each on one shared H100.", "relaxations with a learned potential, and not DFT, 2 runs (128 atoms): 26 to 53 s each on one shared H100.", "checks of the proposed structures with the learned potential PET-MAD and D3(BJ), 2 runs (128 atoms): 19 to 28 s each on 8 vCPUs (Intel Xeon).", "search for the lowest product with the learned potential PET-MAD and D3(BJ) (128 atoms): 337 s on 16 vCPUs (AMD EPYC).", "single points of a molecule or a capped cluster in HSE06-D3(BJ), ωB97M-V, r²SCAN+rVV10, in a triple-zeta basis, in PySCF, 6 runs (2 to 14 atoms): 5 to 77 s each on 8 vCPUs (Intel Xeon).", "CCSD(T) of a molecule or a capped cluster in a triple-zeta basis, with MP2 in a quadruple-zeta one, in PySCF, 6 runs (2 to 14 atoms): 5 to 148 s each on 8 vCPUs (Intel Xeon)."]}